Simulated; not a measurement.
{"film": "amorphous In–Ga–Zn oxide (In:Ga:Zn = 2:1:2)", "defect": "one added H", "method": "Plane-wave PAW DFT in VASP 6.6.1, with the potentials In_d, Ga_d_GW, Zn, O and H, at 450 eV, in a periodic amorphous cell of about 72 metal atoms, made self-consistent at the one k-point (¼, ¼, ¼). Each run begins with a rough one in PBEsol, which in a charged cell gives a BRMIX warning, as it starts from neutral atoms. Every run is a single point at a structure that r²SCAN relaxed in our DFT code, in a cell that a learned potential had quenched. A defect's structure is a minimum from a search about one site. It needn't be the lowest there, nor its charge the stable one. The cell has one defect for about 100 O, and a uniform background cancels any charge. Its O are matched to the perfect film's by the least movement, which also names any vacant site, and a distance from the defect is from the nearest of that site and its H. r²SCAN and LAK are meta-GGAs, and HSE06 is a screened hybrid. A quadrupole coupling, as NMR sees it, is C_Q = eQV_zz/h, where V_zz is the largest principal value in size of the electric field gradient at the nucleus, with the atoms at rest and no spin. η is that tensor's asymmetry, from 0 to 1, and near 1 the sign of C_Q means little. Q is 2.85783 for ²H, −25.58 for ¹⁷O, 772 for ¹¹⁵In, 107 for ⁷¹Ga and 122 for ⁶⁷Zn, in mb (Pyykkö, Mol. Phys. 116, 1328, 2018), the last good to 8%. The cores are frozen, so their polarisation is left out. The atoms described are any H, any hydroxyl's O, the nearest metal to any H on metal and, where electrons are trapped, the nearby metal or pair of metals whose spheres gain most s electrons in r²SCAN. Beside an H, those must also match the metals that hold the electrons in our DFT code. If that leaves no O or no metal, the most changed one is added, which is that within 4 Å whose 1s level the defect moves most, up or down. In, Ga and Zn count as bonded to O within 2.65, 2.35 and 2.5 Å, and to H within 2.45, 2.2 and 2.25, and H to O within 1.3.", "film's_making": "The film is modelled by 7 cubic, periodic and stoichiometric cells of 161 atoms, with no surface and no hydrogen of their own. A learned potential cooled each from a melt, at 10 K/ps from 1,900 to 700 K, at no pressure. 1 more of this film's cells was dropped for beginning to crystallise. r²SCAN relaxed the cells to zero pressure, though a cube keeps a shear stress of about 1 GPa, and aged them: it put a vacancy (neutral, and +2) or a proton at each O, or a hydride beside each metal atom, relaxed, undid that and relaxed again, and kept any form that was over 0.04 eV lower with no O–O or metal–metal bond. A wider search can still find lower ones. A sputtered or ALD film isn't made so, and its structure may differ.", "known_errors": "Against PySCF's r²SCAN with all electrons in 11 small molecules, the gradients at In, Ga and Zn were on average 10 to 12% too small with the usual potentials, and 2 to 4% with semicore ones, which free the next s and p shells. With either they were about 4% too small at O, and 3% too large at H. In four cells of amorphous InGaZnO₄, semicore potentials raised In's by 10%, Ga's by 9% and Zn's by 4%. No value here is corrected for that. In five defects' cells with the usual potentials, a cutoff of 600 eV or four k-points moved an element's in r²SCAN by under 1% on average. No larger cell was tried, and no second code has repeated a film.", "lab_check": "Against seven measured couplings of Zn, Ga and O in crystalline oxides and hydroxides, r²SCAN's median miss was 20%, which misses our bar of 15%, LAK's 20% and HSE06's 18%. r²SCAN's were 20 to 26% too small at three Ga, 43% at the one Zn, and up to 17% too large at three O. With semicore potentials, which we tried afterwards, its median miss was 18%. We found none at In or H, or in a film.", "series": "Quadrupole couplings: added H atoms in amorphous In–Ga–Zn oxide (In:Ga:Zn = 2:1:2)", "cell": {"name": "cell 3, site 75", "atoms_with_no_defect": "In28 Ga14 Zn28 O91", "side_Å": 12.62, "film's_density_g/cm³": 6.03}, "charge": "−1", "hydrogen_is": "H on metal", "atoms_within_4_Å_of_the_defect_or_described_below,_by_their_numbers_in_this_cell,_xyz_in_Å": "H 161: 0.00 0.00 0.00; Ga 34: -0.67 0.16 -1.44; Ga 29: 1.77 -0.61 0.99; O 96: 1.16 -2.18 0.25; O 90: -1.72 -0.13 1.92; O 127: 0.88 -0.25 -2.48; O 132: 2.56 0.82 0.15; O 75: -1.38 1.88 -1.36; O 100: -2.24 -0.88 -1.42; O 91: 1.27 0.28 2.55; Zn 44: -2.56 -1.31 0.61; O 74: 0.60 2.87 0.77; Ga 31: -0.02 3.05 -0.96; Ga 33: -0.41 -0.09 3.21; In 18: 1.77 -2.14 -1.76; Ga 32: -2.49 1.61 1.84; In 27: 2.81 1.07 -1.90; O 146: -1.62 -2.96 1.19; Ga 39: -0.29 -3.60 0.09; In 6: 2.36 2.13 1.76; O 98: -0.21 -3.17 -1.81; O 109: 1.61 2.98 -1.87; O 114: -1.12 2.18 3.04; O 94: 3.42 -1.44 1.46", "about_this_form": ["This form came from a search for H on metal, which usually isn't the lowest at this charge: in r²SCAN a hydroxyl beside a metal–metal bond is often lower."], "nuclei": [{"nucleus": "²H of atom 161", "is": "an H on metal", "neighbours_(and_how_many_O_each_metal_has)": "Ga at 1.60 Å (3 O), Ga at 2.12 Å (4 O); nearest O at 2.48 and 2.58 Å", "C_Q_MHz": {"r²SCAN": 0.077, "LAK": 0.08, "HSE06": 0.079}, "η": {"r²SCAN": 0.07, "LAK": 0.08, "HSE06": 0.07}}, {"nucleus": "¹⁷O of atom 127", "is": "the most changed O within 4 Å", "neighbours_(and_how_many_O_each_metal_has)": "Ga at 1.90 Å (3 O), In at 2.21 Å (5 O), In at 2.35 Å (6 O), In at 2.41 Å (6 O)", "from_the_defect_Å": 2.64, "in_the_perfect_film": "Ga at 1.84 Å (4 O), In at 2.15 Å (5 O), In at 2.49 Å (6 O), In at 2.50 Å (6 O)", "moved_from_there_Å": 0.23, "in_the_perfect_film_in_r²SCAN": {"C_Q_MHz": -4.5, "η": 0.18}, "C_Q_MHz": {"r²SCAN": -3.6, "LAK": -3.45, "HSE06": -3.72}, "η": {"r²SCAN": 0.15, "LAK": 0.13, "HSE06": 0.17}}, {"nucleus": "⁷¹Ga of atom 34", "is": "the nearest metal to an H on metal", "neighbours": "O at 1.86, 1.89 and 1.90 Å; H at 1.60 Å; nearest metal Ga at 2.99 Å", "from_the_defect_Å": 1.6, "in_the_perfect_film": "O at 1.83, 1.84, 1.90 and 1.92 Å; nearest metal Zn at 2.78 Å", "moved_from_there_Å": 0.92, "in_the_perfect_film_in_r²SCAN": {"C_Q_MHz": 15.5, "η": 0.97}, "C_Q_MHz": {"r²SCAN": -10.2, "LAK": -10.1, "HSE06": -10.6}, "η": {"r²SCAN": 0.59, "LAK": 0.59, "HSE06": 0.53}}], "other_atoms_within_4_Å": {"columns": "the atom (and its neighbours), its distance from the defect in Å, C_Q in MHz in the perfect film in r²SCAN, the same here in r²SCAN, LAK and HSE06, and η here in r²SCAN", "rows": ["Ga 29 (4 O and 1 H, was 4 O) 2.12 -12.3 -15.4 -15.7 -16.3 0.58", "O 96 (InGa2Zn, was InGa2) 2.48 5.23 4.80 4.61 4.92 0.59", "O 90 (Ga2Zn) 2.58 4.49 4.63 4.37 4.79 0.52", "O 132 (In2Ga) 2.69 5.44 5.66 5.29 5.87 0.18", "O 75 (InGa2) 2.70 5.59 5.77 5.44 6.01 0.24", "O 100 (GaZn3) 2.79 1.89 2.13 2.10 2.20 0.86", "O 91 (InGa2) 2.86 -3.70 3.89 -3.73 4.05 0.99", "Zn 44 (4 O, was 5 O) 2.94 17.6 14.2 14.5 14.3 0.78", "O 74 (InGa2) 3.03 4.81 4.85 4.50 5.08 0.90", "Ga 31 (4 O) 3.19 -9.0 9.6 9.6 10.0 0.98", "Ga 33 (4 O) 3.24 27.8 26.4 26.6 27.2 0.57", "In 18 (5 O) 3.29 271 281 279 296 0.69", "Ga 32 (5 O) 3.49 19.0 18.4 18.5 19.1 0.11", "In 27 (6 O) 3.56 211 201 199 211 0.91", "O 146 (InGaZn) 3.58 4.62 4.60 4.29 4.83 0.36", "Ga 39 (5 O) 3.61 -11.0 -12.0 -11.9 -12.4 0.92", "In 6 (6 O) 3.63 -100 -109 -109 -115 0.74", "O 98 (InGaZn2) 3.66 3.64 3.93 3.77 4.00 0.38", "O 109 (In2GaZn) 3.87 2.98 2.90 2.77 3.03 0.90", "O 114 (Ga2Zn) 3.91 2.75 2.41 2.32 -2.54 0.99", "O 94 (InGaZn2) 3.99 2.72 3.09 2.94 3.19 0.25"]}, "run_times": ["r²SCAN ground state, with core levels and field gradients, in VASP, 2 runs (161 to 162 atoms): 564 to 582 s each on 16 vCPUs (AMD EPYC, Intel Xeon).", "LAK ground state, with core levels and field gradients, in VASP (162 atoms): 530 s on 16 vCPUs (Intel Xeon).", "HSE06 ground state, with core levels and field gradients, in VASP (162 atoms): 3,086 s on 16 vCPUs (AMD EPYC)."]}